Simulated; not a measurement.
{"formula": "Fe2Co3Ge", "space_group": "P-3m1", "property": "phonon spectrum", "method": {"name": "harmonic phonons by finite displacements in r²SCAN", "program": "The DFT code for the forces and phonopy 4.13 for the interpolation, with our own scripts for the force constants and sums", "known_error": "In our tests on crystals that r²SCAN makes magnetic metals, the highest optical frequency at Γ, without any longitudinal shift, was typically 4% from the measured one and at worst 19% (12 crystals), but it gave a stable ferromagnet (hcp Co) a large imaginary mode in two programs."}, "notes": ["The force constants are from frozen waves at 8 distinct wavevectors, on a superlattice that is at least 16 Å across.", "The electrons are smeared by 0.15 eV, which weakens any anomaly that comes from the Fermi surface.", "The sums over the modes are given whether or not the crystal survives to each temperature, and leave out anharmonicity, thermal expansion, the electrons' part and the spins' part.", "The k-points can move a metal's low modes far: in our tests a denser mesh raised one by half in one metal, and made a large imaginary one real in another.", "An instability that the Fermi surface causes between the calculated wavevectors could be missed, as could a weak one to a uniform strain.", "The Debye temperature is that of a Debye spectrum with the same mean frequency, and can lie far from the usual one, which rests on the sound waves.", "The dispersion's lines are in the reciprocal axes of the conventional cell, and run from Γ up to the wave that doubles the primitive cell. A point with * is interpolated, which is least sure for the lowest branches, and can make a real mode imaginary.", "The remaining notes are on the crystal's structure and ground state.", "r²SCAN puts the magnetic metals Cr, Fe and Co too low in energy beside many of their compounds, so one that has been made can seem unstable, most of all where that element is among its competing phases.", "r²SCAN can give a metal moments that are too large, or that the real one lacks, and can choose the wrong order."], "values": {"has_imaginary_modes": false, "highest_frequency_cm-1": 310, "optical_frequencies_at_gamma_cm-1": [106, 106, 110, 110, 185, 186, 190, 190, 191, 191, 201, 202, 229, 233, 233, 248, 252, 252, 253, 255, 257, 257, 261, 261, 265, 265, 269, 269, 272, 276, 278, 278, 285], "frequencies_at_zone_boundary_cm-1": {"A": [55, 55, 57, 57, 107, 108, 149, 149, 159, 159, 196, 196, 210, 210, 222, 224, 228, 228, 249, 251, 254, 254, 256, 256, 259, 259, 262, 265, 265, 269, 269, 269, 270, 277, 277, 293], "M": [135, 137, 143, 143, 156, 159, 169, 174, 176, 182, 192, 196, 201, 203, 203, 205, 205, 214, 229, 232, 235, 238, 246, 246, 249, 254, 262, 268, 268, 276, 281, 283, 285, 298, 302, 303], "L": [143, 143, 147, 152, 156, 157, 169, 171, 178, 181, 184, 185, 186, 197, 210, 210, 214, 219, 225, 228, 228, 230, 249, 251, 255, 257, 262, 264, 264, 268, 281, 290, 292, 300, 302, 303]}, "dispersion_cm-1": {"(ζ, 0, 0)": {"ζ = 0": [0, 0, 0, 106, 106, 109, 109, 185, 186, 190, 190, 191, 191, 201, 202, 229, 233, 233, 248, 252, 252, 253, 255, 257, 257, 261, 261, 265, 265, 269, 269, 272, 276, 277, 277, 285], "ζ = 1/4": [76, 86, 110, 135, 143, 148, 150, 168, 169, 175, 185, 191, 200, 208, 217, 219, 222, 224, 227, 227, 233, 239, 243, 245, 253, 261, 269, 270, 271, 278, 279, 280, 288, 291, 294, 302], "ζ = 1/2": [135, 137, 143, 143, 156, 159, 169, 174, 176, 182, 192, 196, 201, 203, 203, 205, 205, 214, 229, 232, 235, 238, 246, 246, 249, 254, 262, 268, 268, 276, 281, 283, 285, 298, 302, 303]}, "(ζ, ζ, 0)": {"ζ = 0": [0, 0, 0, 106, 106, 109, 109, 185, 186, 190, 190, 191, 191, 201, 202, 229, 233, 233, 248, 252, 252, 253, 255, 257, 257, 261, 261, 265, 265, 269, 269, 272, 276, 277, 277, 285], "ζ = 1/3*": [131, 131, 139, 163, 163, 166, 166, 185, 185, 192, 194, 194, 205, 205, 206, 210, 210, 213, 220, 220, 223, 224, 228, 228, 267, 272, 272, 273, 273, 274, 276, 284, 284, 296, 297, 297], "ζ = 1/2": [135, 137, 143, 143, 156, 159, 169, 174, 176, 182, 192, 196, 201, 203, 203, 205, 205, 214, 229, 232, 235, 238, 246, 246, 249, 254, 262, 268, 268, 276, 281, 283, 285, 298, 302, 303]}, "(0, 0, ζ)": {"ζ = 0": [0, 0, 0, 106, 106, 109, 109, 185, 186, 190, 190, 191, 191, 201, 202, 229, 233, 233, 248, 252, 252, 253, 255, 257, 257, 261, 261, 265, 265, 269, 269, 272, 276, 277, 277, 285], "ζ = 1/4*": [28, 28, 55, 82, 82, 131, 131, 154, 174, 174, 191, 195, 204, 204, 223, 228, 231, 231, 240, 253, 253, 257, 257, 257, 258, 260, 260, 265, 265, 269, 269, 269, 274, 277, 277, 290], "ζ = 1/2": [55, 55, 57, 57, 107, 108, 149, 149, 159, 159, 196, 196, 210, 210, 222, 224, 228, 228, 249, 251, 254, 254, 256, 256, 259, 259, 262, 265, 265, 269, 269, 269, 270, 277, 277, 293]}}, "density_of_states": {"bin_width_cm-1": 20, "percent_of_modes": [0, 0, 0, 1, 1, 2, 4, 7, 10, 11, 13, 11, 11, 14, 12, 3]}, "mean_frequency_cm-1": 218, "mean_frequency_by_element_cm-1": {"Fe": 230, "Co": 220, "Ge": 191}, "debye_temperature_of_the_mean_frequency_K": 419, "widest_gap_cm-1": 0, "zero_point_energy_meV_per_atom": 40.6, "vibrational_free_energy_meV_per_atom": {"50 K": 40, "100 K": 39, "200 K": 27, "298 K": 5, "600 K": -105, "1000 K": -309}, "vibrational_entropy_J_per_K_mol_atoms": {"50 K": 0.9, "100 K": 5.8, "200 K": 17.2, "298 K": 25.8, "600 K": 42.4, "1000 K": 54.9}, "isochoric_heat_capacity_J_per_K_mol_atoms": {"50 K": 3.0, "100 K": 11.9, "200 K": 20.2, "298 K": 22.7, "600 K": 24.3, "1000 K": 24.7}, "isochoric_specific_heat_at_298_K_J_per_g_K": 0.376, "mean_on_site_force_constant_N_per_m": {"Fe": 184, "Co": 177, "Ge": 168}, "rms_displacement_along_one_axis_at_298_K_Å": {"Fe": 0.061, "Co": 0.062, "Ge": 0.064}, "rms_displacement_along_one_axis_at_0_K_Å": {"Fe": 0.038, "Co": 0.038, "Ge": 0.037}, "rms_displacement_by_axis_at_298_K_Å": {"Fe": {"c": 0.061, "perpendicular to c": 0.06}, "Co": {"c": 0.062, "perpendicular to c": 0.062}, "Ge": {"c": 0.064, "perpendicular to c": 0.063}}}, "structure": {"cell": {"a": 4.025, "c": 9.889}, "sites": [["Fe", "1a", 0, 0, 0], ["Fe", "1b", 0, 0, 0.5], ["Fe", "2d", "1/3", "2/3", 0.1661], ["Co", "2c", 0, 0, 0.2479], ["Co", "2d", "1/3", "2/3", 0.4168], ["Co", "2d", "1/3", "2/3", 0.9195], ["Ge", "2d", "1/3", "2/3", 0.667]], "relaxed_in": "r²SCAN", "starting_structure": "a calculated one from the Alexandria database"}, "ground_state": {"method": "r²SCAN", "program": "dft", "energy_above_hull_meV_per_atom": 2, "magnetic_order": "ferromagnetic"}, "notes_on_the_results": {"notes": ["The zone's boundary is listed only where a wave doubles the cell. The softest mode there has 50% of its kinetic energy on Co, 39% on Fe and 11% on Ge, and moves the atoms mostly perpendicular to c.", "The spectrum has no gap wider than 6 cm⁻¹.", "The forces are those of its calculated ferromagnetic order at 0 K."]}, "run_times": {"this_property": ["r²SCAN single point, 90 runs (spin-polarised): from 34 s (12 atoms, 576 k-points) to 29 min (48 atoms, 144 k-points) on 16 vCPUs, summing to 9.0 h.", "phonopy, phonon spectrum and thermal properties from given force constants (12 atoms): 2 s on 4 vCPUs (AMD EPYC).", "phonopy, phonon density of states from given force constants (12 atoms): 2 s on 4 vCPUs (AMD EPYC).", "phonopy, phonon dispersion from given force constants (12 atoms): 2 s on 4 vCPUs (AMD EPYC).", "Together these used 144 vCPU-hours."]}}